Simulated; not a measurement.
{"formula": "La2Ni3PtSn4", "space_group": "P-4m2", "property": "Mössbauer parameters", "of": {"nucleus": "119Sn"}, "method": {"name": "r²SCAN", "program": "dft", "known_error": "In our tests its isomer shifts missed 27 measured ones by 0.12 mm/s on average, and its splittings were typically a quarter off, and too large for tin(II)."}, "notes": ["The parameters are for atoms at rest. Velocities are for the γ ray of 23.87 keV. The splitting has the sign of eQVzz, for the excited level's tabulated quadrupole moment Q of −132 mb (Stone, IAEA, INDC(NDS)-0833, 2021). A site's number counts its element's sites in the structure's order.", "The isomer shift is against CaSnO₃ or SnO₂, from the density at the nucleus by a straight line that is fitted to the measured shifts of 27 sites. How well it ranks similar crystals hasn't been tested.", "Spin–orbit coupling is left out, which can move the gradients at and beside Pt and Sn. In our tests it moved some heavy elements' by next to nothing, and Bi's in Bi₂Se₃ by over half."], "values": {"sites": {"Sn1": {"isomer_shift_mm_per_s": 1.72, "quadrupole_splitting_mm_per_s": 1.01, "Vzz_1e21_V_per_m2": -12.2, "asymmetry": 0, "Vzz_axis": "along c"}, "Sn2": {"isomer_shift_mm_per_s": 1.71, "quadrupole_splitting_mm_per_s": 1.03, "Vzz_1e21_V_per_m2": -12.4, "asymmetry": 0, "Vzz_axis": "along c"}, "Sn3": {"isomer_shift_mm_per_s": 1.66, "quadrupole_splitting_mm_per_s": -0.06, "Vzz_1e21_V_per_m2": 0.67, "asymmetry": 0.22, "Vzz_axis": "at right angles to c"}}, "mean_isomer_shift_mm_per_s": 1.69}, "structure": {"cell": {"a": 4.507, "c": 10.281}, "sites": [["La", "2g", 0, 0.5, 0.2438], ["Ni", "1a", 0, 0, 0], ["Ni", "2g", 0, 0.5, 0.6215], ["Pt", "1b", 0.5, 0.5, 0], ["Sn", "1c", 0.5, 0.5, 0.5], ["Sn", "1d", 0, 0, 0.5], ["Sn", "2g", 0, 0.5, 0.8659]], "relaxed_in": "r²SCAN", "starting_structure": "a calculated one from the Alexandria database"}, "ground_state": {"method": "r²SCAN", "program": "dft", "energy_above_hull_meV_per_atom": 18, "magnetic_order": "none"}, "notes_on_the_results": {"notes": ["By Löwdin's projections, Sn1's valence shell holds 1.40 s and 2.92 p electrons, of which the p orbital along the axis of Vzz holds 1.10 electrons, and the two across it 0.91 each on average; Sn2's valence shell holds 1.40 s and 2.92 p electrons, of which the p orbital along the axis of Vzz holds 1.10 electrons, and the two across it 0.91 each on average; Sn3's valence shell holds 1.40 s and 3.02 p electrons, of which the p orbital along the axis of Vzz holds 1.03 electrons, and the two across it 1.00 each on average. These counts move charge from anions to cations, so they compare only between sites with like neighbours, and to about 0.03 electron. In our tests an imbalance of under 0.2 electron followed the gradient poorly. In a few test crystals an s electron was worth about +3.6 mm/s of shift, and a p electron −0.4."]}, "run_times": {"this_property": ["r²SCAN single point with electric field gradients, 2 runs (10 atoms): 30 s (1,960 k-points) and 30 s (968 k-points) on 16 vCPUs (AMD EPYC).", "r²SCAN single point (10 atoms, 432 k-points): 74 s on 4 vCPUs (AMD EPYC).", "Together these used 21 vCPU-minutes."]}}